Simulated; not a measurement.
{"formula": "Au7Ge", "space_group": "Fm-3m", "property": "plasma frequency and Fermi velocity", "method": {"name": "r²SCAN", "program": "The DFT code and BoltzTraP2 26.3.1", "known_error": "In our tests on 28 metals, its plasma frequencies missed the measured ones by 13% in the median and were mostly too high, most of all in the magnets Fe and FeSn, at 1.7 and 2.6 times the measured."}, "notes": ["BoltzTraP2 interpolated the bands from 328 irreducible k-points. The sums over the Fermi surface are at 300 K, without spin–orbit coupling. The plasma frequency is Drude's, unscreened. All electrons are taken to have one mean free path λ, which isn't calculated. Correlations that make electrons heavier are left out."], "structure": {"cell": {"a": 8.267}, "sites": [["Au", "4a", 0, 0, 0], ["Au", "24d", 0, 0.25, 0.25], ["Ge", "4b", 0.5, 0.5, 0.5]], "relaxed_in": "r²SCAN", "starting_structure": "a calculated one from the Alexandria database"}, "values": {"plasma_frequency_eV": 5.54, "rms_fermi_velocity_1e5_m_per_s": 8.24, "resistivity_times_mean_free_path_1e-16_ohm_m2": 14.2}, "ground_state": {"method": "r²SCAN", "program": "dft", "energy_above_hull_meV_per_atom": 82, "magnetic_order": "none"}, "notes_on_the_results": {"notes": ["On their own k-mesh, these sums have 0.31 states per eV and atom at the Fermi level."]}, "run_times": {"this_property": ["r²SCAN single point with band energies, 3 runs (8 atoms, 7×7×7 k-mesh): from 7 s (bands at 29 k-points) to 17 s (bands at 145 k-points) on 4 vCPUs (AMD EPYC), summing to 34 s.", "r²SCAN single point with band energies, 4 runs (8 atoms, 7×7×7 k-mesh): from 9 s (bands at 328 k-points) to 17 s (bands at 320 k-points) on 16 vCPUs (AMD EPYC), summing to 54 s.", "BoltzTraP2, band interpolation and Boltzmann transport, 4 runs (8 atoms): from 10 s (6 bands, 328 irreducible k-points) to 13 s (6 bands, 29 irreducible k-points) on 4 vCPUs (AMD EPYC), summing to 47 s.", "Together these used 20 vCPU-minutes."]}}